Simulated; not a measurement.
{"formula": "Rb2U3O8(TeO3)2", "space_group": "P-1", "property": "band gap", "method": {"name": "HSE06, without phonons or spin–orbit coupling, but for the values that name the coupling", "program": "dft"}, "notes": ["The change that spin–orbit coupling makes to the gap is from HSE06 made self-consistent with it.", "Coordinates of k are in the reciprocal axes of the conventional cell."], "values": {"band_gap_eV": 3.9, "gap_type": "indirect", "valence_top_at": "Γ", "conduction_bottom_at": "zone-boundary point k = (0.5, 0, −0.5)", "least_direct_gap_eV": 4.0, "least_direct_gap_at": "Γ", "band_gap_with_spin_orbit_eV": 3.54, "least_direct_gap_with_spin_orbit_eV": 3.65}, "structure": {"cell": {"a": 7.016, "b": 7.211, "c": 8.219, "alpha": 106.64, "beta": 101.5, "gamma": 98.88}, "sites": [["Rb", "2i", 0.2971, 0.6139, 0.1681], ["U", "1a", 0, 0, 0], ["U", "2i", 0.3971, 0.8287, 0.765], ["Te", "2i", 0.1594, 0.3197, 0.4814], ["O", "2i", 0.0354, 0.7928, 0.7356], ["O", "2i", 0.0374, 0.2162, 0.9277], ["O", "2i", 0.1948, 0.5859, 0.4888], ["O", "2i", 0.3193, 0.9903, 0.0261], ["O", "2i", 0.3613, 0.2605, 0.3714], ["O", "2i", 0.3821, 0.0316, 0.6783], ["O", "2i", 0.395, 0.6108, 0.8372]], "relaxed_in": "r²SCAN", "starting_structure": "a measured one from the Crystallography Open Database"}, "ground_state": {"method": "r²SCAN", "program": "dft", "energy_above_hull_meV_per_atom": 0, "band_gap_eV": 2.25, "band_gap_with_spin_orbit_eV": 1.89, "magnetic_order": "none"}, "notes_on_the_results": {"notes": ["A uranyl group also absorbs light from about 2.5 eV (Skrodzki et al., 2018, Sci. Rep. 8, 11629), by an excitation within the group, which a band gap leaves out."]}, "run_times": {"this_property": ["HSE06 single point with band energies (21 atoms, 36 k-points, bands at 6 k-points): 3.7 min on 32 vCPUs (AMD EPYC).", "HSE06 single point with band energies (21 atoms, 12 k-points, bands at 2 k-points): 1.8 min on 16 vCPUs (AMD EPYC).", "HSE06+SOC single point with band energies (21 atoms, 12 k-points, bands at 2 k-points): 6.7 min on 32 vCPUs (AMD EPYC).", "Together these used 6.0 vCPU-hours."]}}